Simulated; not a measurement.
{"material": "amorphous ScTaO₄ on monolayer MoS₂", "family": "amorphous insulators on monolayer channels", "design": {"channel": "MoS2", "host": "Ta", "guest": "Sc", "share": 0.5, "nitrogen": 0}, "what": "one periodic stack of amorphous ScTaO₄ and monolayer MoS₂, with two interfaces", "formula": "Mo12Sc19Ta19H8O80S24", "method": "A stack is periodic, with one perfect trigonal prismatic sheet of 12 formula units between the two faces of a film of the insulator. The film was melted and quenched alone by the learned potential PET-MAD, with every mass set to 25 u, and four hydrogens on each face, which extra anions balance (two H₂O in an oxide). Restraints kept it within 21 Å, the anions apart, and each hydrogen on an anion near its face. That potential, with D3's dispersion, laid the sheet on the film and set the stack's height. Then r²SCAN+rVV10 relaxed its atoms for up to about eight steps at Γ, and r²SCAN at one other k-point lined up the sheet and the film's middle by the potentials at their atoms. The insulator's edges are medians over 6 cells of the glass alone, which PET-MAD quenched and r²SCAN relaxed. They are from PBE0 with 1/ε∞ of exact exchange, in one snapshot of PET-MAD's zero-point and 300 K vibrations. The sheet is cut from the 2H crystal, as r²SCAN+rVV10 relaxes that. Its edges are the free sheet's in HSE06, each moved as spin–orbit coupling moves r²SCAN's. The code is our DFT code, but for the crystal, the spin–orbit shifts and the glass's ε∞, which are VASP's.", "check_against_measurements": {"summary": "This method failed its check, against 20 barriers for holes by photoemission on MoS₂ and WS₂ of one or more layers. A change of insulator was 1.31 eV off (root mean square), where 0.5 was allowed and predicting no change gives 1.28. The values were 1.0 eV off, and the worst, one each of TiO₂ and ZnO, 2.5 eV. Three changes of channel on silica were 0.95 eV off, against 0.57. Six conduction edges by internal photoemission were from 0.4 eV too low to 1.4 eV too high. These figures are from before hydrogen was tethered to the anions in the melt. The channel's gap, which the barrier for electrons subtracts, is unchecked, as are the density, the permittivity and the bonds.", "properties": {}}, "caveats": ["The barriers rest on the dipoles of the film's faces, which the potential and the assumed amount of hydrogen set, and the standard errors leave that out. The potential feels no long-range field, and nothing keeps a film unpolarised. So a stack's barriers are for the film's middle, between faces whose own can differ by 2 eV. An insulator that is grown on a sheet may meet it quite differently, and its screening of the sheet's gap isn't included.", "A stack has a gap if r²SCAN gives it over 0.3 eV at its one k-point. The others are averaged in, and the mean is unsound if they are the majority.", "By our own rule, a cell is partly crystallised if its cations' strongest Bragg peak is over half a perfect crystal's. Glassy ones have 0.15 to 0.4 of it, and some lie between.", "The hybrid's gaps of these glasses can miss those of real films by about 2 eV either way. Silica's is 9.9 eV against a measured 8.9 (Afanas'ev and Stesmans, 2000).", "The quick quench leaves defects in some films, such as molecules of water, or silicon with under four anions."], "this_stack": {"electron_barrier_ev": 2.29, "hole_barrier_ev": 1.37, "r2scan_gap_at_one_k_point_ev": 2.131}, "mean_of_all_stacks": {"electron_barrier_ev": 1.672, "hole_barrier_ev": 1.987, "percent_with_a_gap": 100.0}, "partly_crystallised": false, "strongest_bragg_peak_of_the_cations": 0.259, "closest_pair_across_without_hydrogen": {"atoms": "S–O", "angstrom": 3.13}, "hydrogens_on_no_anion": 0, "quench_ps": 13.8, "structure_from_learned_potential": {"lattice_angstrom": [[11.0, 0.0, 0.0], [-5.5, 9.526, 0.0], [0.0, 0.0, 25.606]], "sites_fractional": [["Mo", 0.1556, 0.6625, 0.0575], ["S", 0.8241, 0.3314, 0.9955], ["S", 0.8241, 0.3316, 0.1169], ["Mo", 0.3243, 0.9978, 0.0567], ["S", 0.9916, 0.6653, 0.9962], ["S", 0.989, 0.6645, 0.1174], ["Mo", 0.1561, 0.1638, 0.0552], ["S", 0.8237, 0.8314, 0.9956], ["S", 0.8236, 0.8315, 0.117], ["Mo", 0.3236, 0.5003, 0.0556], ["S", 0.9895, 0.1647, 0.995], ["S", 0.9912, 0.165, 0.1165], ["Mo", 0.4922, 0.8309, 0.0571], ["S", 0.156, 0.4986, 0.9958], ["S", 0.1569, 0.4969, 0.1175], ["Mo", 0.4921, 0.3315, 0.0553], ["S", 0.1575, 0.9963, 0.9953], ["S", 0.1569, 0.9992, 0.1166], ["Mo", 0.657, 0.6648, 0.0561], ["S", 0.3242, 0.3323, 0.9948], ["S", 0.324, 0.3329, 0.1142], ["Mo", 0.8238, 0.9978, 0.0561], ["S", 0.4912, 0.666, 0.9954], ["S", 0.4908, 0.664, 0.1171], ["Mo", 0.6577, 0.1645, 0.0562], ["S", 0.3233, 0.828, 0.9981], ["S", 0.3244, 0.8314, 0.1178], ["Mo", 0.8241, 0.4981, 0.0563], ["S", 0.4908, 0.1632, 0.9953], ["S", 0.4917, 0.166, 0.1168], ["Mo", 0.9899, 0.8309, 0.0564], ["S", 0.6585, 0.4992, 0.995], ["S", 0.6568, 0.4979, 0.1166], ["Mo", 0.9908, 0.3318, 0.0562], ["S", 0.6566, 0.9972, 0.9957], ["S", 0.6588, 0.9992, 0.1172], ["O", 0.7012, 0.6047, 0.8242], ["Ta", 0.8222, 0.1163, 0.7683], ["Sc", 0.5814, 0.7294, 0.5694], ["O", 0.1126, 0.7194, 0.6841], ["O", 0.204, 0.1266, 0.7551], ["O", 0.7657, 0.6569, 0.4306], ["O", 0.4091, 0.4706, 0.831], ["O", 0.6564, 0.3446, 0.5965], ["O", 0.4006, 0.0117, 0.7847], ["O", 0.8322, 0.5027, 0.5151], ["Ta", 0.0425, 0.6385, 0.5108], ["O", 0.5103, 0.2961, 0.788], ["Sc", 0.3777, 0.408, 0.5058], ["O", 0.9922, 0.7746, 0.4937], ["O", 0.4652, 0.0816, 0.3968], ["Ta", 0.3295, 0.5891, 0.8283], ["Ta", 0.7104, 0.7161, 0.6946], ["O", 0.2785, 0.8339, 0.3299], ["O", 0.9929, 0.6029, 0.7738], ["Ta", 0.5465, 0.4809, 0.7818], ["Sc", 0.0202, 0.4729, 0.8235], ["Sc", 0.4641, 0.4078, 0.657], ["O", 0.333, 0.1665, 0.3333], ["O", 0.3323, 0.7443, 0.7885], ["Ta", 0.264, 0.268, 0.2936], ["O", 0.8707, 0.9685, 0.4646], ["O", 0.9023, 0.7686, 0.7444], ["Ta", 0.0615, 0.3725, 0.3252], ["O", 0.985, 0.1764, 0.715], ["Ta", 0.1358, 0.6721, 0.3728], ["Sc", 0.218, 0.8137, 0.7547], ["Sc", 0.1817, 0.3629, 0.713], ["O", 0.2239, 0.5434, 0.3589], ["O", 0.7172, 0.119, 0.7094], ["O", 0.008, 0.4685, 0.563], ["O", 0.0118, 0.5185, 0.3256], ["Ta", 0.7043, 0.5862, 0.4959], ["O", 0.8948, 0.2091, 0.3436], ["O", 0.3197, 0.2435, 0.2262], ["Ta", 0.1719, 0.1573, 0.5968], ["O", 0.0946, 0.7494, 0.5798], ["O", 0.5701, 0.6309, 0.6428], ["O", 0.1794, 0.4686, 0.7784], ["Sc", 0.6267, 0.0203, 0.5507], ["O", 0.9958, 0.2202, 0.4423], ["Sc", 0.274, 0.8932, 0.6239], ["O", 0.8675, 0.8331, 0.8711], ["Sc", 0.7021, 0.8152, 0.8246], ["Sc", 0.46, 0.9042, 0.378], ["O", 0.8562, 0.4309, 0.6851], ["O", 0.2002, 0.929, 0.2426], ["O", 0.2867, 0.481, 0.4547], ["O", 0.1743, 0.3009, 0.3594], ["O", 0.504, 0.7474, 0.8573], ["O", 0.0214, 0.002, 0.5444], ["O", 0.7592, 0.7106, 0.5546], ["Sc", 0.3905, 0.6896, 0.4712], ["Sc", 0.6801, 0.2596, 0.6689], ["O", 0.1677, 0.0144, 0.4083], ["O", 0.3999, 0.4403, 0.7271], ["Sc", 0.0085, 0.9929, 0.7249], ["Sc", 0.468, 0.9138, 0.8348], ["O", 0.6625, 0.9909, 0.4], ["Ta", 0.9803, 0.1366, 0.5097], ["O", 0.1894, 0.545, 0.875], ["Ta", 0.9264, 0.617, 0.7025], ["O", 0.008, 0.1881, 0.5935], ["O", 0.6712, 0.5208, 0.717], ["Sc", 0.8478, 0.0852, 0.644], ["Ta", 0.3746, 0.1378, 0.7438], ["Ta", 0.2193, 0.5759, 0.5945], ["O", 0.8881, 0.2756, 0.8077], ["O", 0.4109, 0.4469, 0.3153], ["O", 0.8546, 0.6948, 0.6498], ["O", 0.0898, 0.0651, 0.2905], ["O", 0.7776, 0.2104, 0.6132], ["O", 0.3538, 0.5374, 0.5684], ["O", 0.1315, 0.3421, 0.2644], ["O", 0.0554, 0.9924, 0.6435], ["O", 0.8871, 0.9886, 0.7884], ["O", 0.8351, 0.1836, 0.522], ["Ta", 0.8537, 0.0673, 0.3987], ["Ta", 0.3633, 0.4921, 0.3848], ["O", 0.409, 0.3531, 0.419], ["O", 0.5623, 0.3967, 0.5062], ["O", 0.9267, 0.5547, 0.872], ["O", 0.4889, 0.2438, 0.6843], ["O", 0.2942, 0.9722, 0.6971], ["O", 0.226, 0.6615, 0.52], ["Sc", 0.9611, 0.8268, 0.5827], ["O", 0.0332, 0.7703, 0.3654], ["O", 0.3558, 0.9405, 0.8867], ["O", 0.3058, 0.7745, 0.4226], ["O", 0.2726, 0.0552, 0.5825], ["O", 0.0447, 0.5911, 0.4387], ["Ta", 0.4712, 0.1975, 0.5546], ["O", 0.1275, 0.8566, 0.8178], ["O", 0.6075, 0.7056, 0.7566], ["O", 0.3395, 0.7516, 0.6205], ["Ta", 0.3545, 0.155, 0.4161], ["O", 0.3948, 0.314, 0.5818], ["O", 0.1814, 0.2486, 0.5229], ["O", 0.8986, 0.9478, 0.3646], ["O", 0.3698, 0.1428, 0.4898], ["Sc", 0.9172, 0.7043, 0.8264], ["O", 0.6309, 0.2012, 0.516], ["O", 0.5437, 0.6169, 0.4978], ["O", 0.4793, 0.6825, 0.3953], ["O", 0.6695, 0.9922, 0.8129], ["O", 0.8027, 0.9114, 0.6896], ["O", 0.4857, 0.0494, 0.5935], ["O", 0.5218, 0.8379, 0.52], ["O", 0.7112, 0.9324, 0.5948], ["O", 0.163, 0.4734, 0.6562], ["Sc", 0.9466, 0.844, 0.4236], ["Sc", 0.1746, 0.9512, 0.3271], ["Ta", 0.803, 0.331, 0.5545], ["O", 0.2452, 0.271, 0.6579], ["H", 0.318, 0.2833, 0.1926], ["H", 0.2079, 0.0025, 0.2196], ["H", 0.2528, 0.8894, 0.2276], ["H", 0.003, 0.036, 0.31], ["H", 0.9227, 0.5517, 0.9095], ["H", 0.3246, 0.8968, 0.9202], ["H", 0.9427, 0.9287, 0.8749], ["H", 0.1992, 0.904, 0.845]]}, "structure_after_r2scan": {"lattice_angstrom": [[11.0, 0.0, 0.0], [-5.5, 9.526, 0.0], [0.0, 0.0, 25.606]], "sites_fractional": [["Mo", 0.0905, 0.6406, 0.0549], ["S", 0.7583, 0.3086, 0.9929], ["S", 0.7578, 0.3079, 0.1149], ["Mo", 0.2583, 0.9756, 0.054], ["S", 0.9247, 0.6418, 0.9938], ["S", 0.9238, 0.6419, 0.1153], ["Mo", 0.0911, 0.1415, 0.0533], ["S", 0.7579, 0.8083, 0.9929], ["S", 0.758, 0.8085, 0.1149], ["Mo", 0.2581, 0.4762, 0.0536], ["S", 0.9244, 0.1419, 0.9926], ["S", 0.9252, 0.1414, 0.1147], ["Mo", 0.4255, 0.8083, 0.054], ["S", 0.0904, 0.4752, 0.9932], ["S", 0.0914, 0.4742, 0.1154], ["Mo", 0.4253, 0.3086, 0.0535], ["S", 0.0918, 0.9748, 0.9926], ["S", 0.0916, 0.9761, 0.1148], ["Mo", 0.5914, 0.6416, 0.0538], ["S", 0.2584, 0.3093, 0.9925], ["S", 0.2577, 0.3088, 0.1136], ["Mo", 0.7582, 0.9751, 0.0538], ["S", 0.4251, 0.6422, 0.9925], ["S", 0.425, 0.6416, 0.1149], ["Mo", 0.5913, 0.1415, 0.0537], ["S", 0.2565, 0.8062, 0.9944], ["S", 0.2589, 0.8089, 0.1153], ["Mo", 0.7575, 0.4748, 0.0541], ["S", 0.4248, 0.1416, 0.9926], ["S", 0.4252, 0.1421, 0.1148], ["Mo", 0.9249, 0.8091, 0.054], ["S", 0.592, 0.4754, 0.9926], ["S", 0.5908, 0.4748, 0.1149], ["Mo", 0.9249, 0.3083, 0.0541], ["S", 0.5915, 0.9748, 0.9927], ["S", 0.5919, 0.9754, 0.1148], ["O", 0.7211, 0.6047, 0.826], ["Ta", 0.8418, 0.119, 0.7678], ["Sc", 0.5988, 0.7292, 0.5709], ["O", 0.1246, 0.7147, 0.6823], ["O", 0.2219, 0.1515, 0.7561], ["O", 0.7731, 0.66, 0.4276], ["O", 0.4288, 0.4764, 0.8317], ["O", 0.6748, 0.3444, 0.5973], ["O", 0.4146, 0.0118, 0.779], ["O", 0.8503, 0.4978, 0.5143], ["Ta", 0.0558, 0.6428, 0.515], ["O", 0.5239, 0.2958, 0.7894], ["Sc", 0.4063, 0.4173, 0.5056], ["O", 0.973, 0.7584, 0.4958], ["O", 0.4846, 0.092, 0.3985], ["Ta", 0.3486, 0.5946, 0.8295], ["Ta", 0.7291, 0.7206, 0.6972], ["O", 0.2966, 0.8456, 0.332], ["O", 0.011, 0.6067, 0.7732], ["Ta", 0.5658, 0.4827, 0.7836], ["Sc", 0.041, 0.4757, 0.8226], ["Sc", 0.4847, 0.4131, 0.6572], ["O", 0.3519, 0.1782, 0.335], ["O", 0.3445, 0.7469, 0.7893], ["Ta", 0.289, 0.2843, 0.2951], ["O", 0.8876, 0.9763, 0.4635], ["O", 0.9183, 0.7699, 0.7453], ["Ta", 0.0841, 0.3845, 0.3265], ["O", 0.0032, 0.1792, 0.7153], ["Ta", 0.1555, 0.6835, 0.3752], ["Sc", 0.2285, 0.8136, 0.7529], ["Sc", 0.2039, 0.3582, 0.7167], ["O", 0.2447, 0.556, 0.3613], ["O", 0.7324, 0.1184, 0.7107], ["O", 0.026, 0.4789, 0.5674], ["O", 0.0316, 0.5282, 0.3282], ["Ta", 0.7328, 0.5963, 0.4955], ["O", 0.9191, 0.2171, 0.3426], ["O", 0.3451, 0.2587, 0.2267], ["Ta", 0.194, 0.1705, 0.5944], ["O", 0.1095, 0.7678, 0.5781], ["O", 0.5889, 0.6354, 0.6452], ["O", 0.1998, 0.4728, 0.7792], ["Sc", 0.6475, 0.0237, 0.5553], ["O", 0.0185, 0.2283, 0.441], ["Sc", 0.2854, 0.8973, 0.6252], ["O", 0.8874, 0.837, 0.8722], ["Sc", 0.7212, 0.8215, 0.8259], ["Sc", 0.4774, 0.9134, 0.3792], ["O", 0.8676, 0.4288, 0.6844], ["O", 0.2421, 0.9574, 0.2448], ["O", 0.3089, 0.4917, 0.4564], ["O", 0.1982, 0.3142, 0.3605], ["O", 0.5212, 0.7551, 0.8578], ["O", 0.0445, 0.0104, 0.5416], ["O", 0.7707, 0.7073, 0.5582], ["Sc", 0.4065, 0.6987, 0.4744], ["Sc", 0.6936, 0.2513, 0.6687], ["O", 0.1862, 0.0222, 0.41], ["O", 0.422, 0.4409, 0.7277], ["Sc", 0.0309, 0.9956, 0.7269], ["Sc", 0.485, 0.9192, 0.8317], ["O", 0.6832, 0.001, 0.3975], ["Ta", 0.003, 0.1458, 0.5083], ["O", 0.2088, 0.547, 0.8764], ["Ta", 0.9382, 0.6142, 0.7023], ["O", 0.0312, 0.2031, 0.5887], ["O", 0.6922, 0.5243, 0.7187], ["Sc", 0.8816, 0.0857, 0.6431], ["Ta", 0.3846, 0.144, 0.7433], ["Ta", 0.2369, 0.5765, 0.5974], ["O", 0.9063, 0.2788, 0.8073], ["O", 0.4351, 0.4613, 0.3172], ["O", 0.8733, 0.7021, 0.6511], ["O", 0.1125, 0.0806, 0.2905], ["O", 0.7974, 0.2064, 0.6134], ["O", 0.3742, 0.5447, 0.569], ["O", 0.1589, 0.359, 0.2656], ["O", 0.0534, 0.0099, 0.6417], ["O", 0.9079, 0.9924, 0.7894], ["O", 0.8546, 0.1906, 0.5202], ["Ta", 0.8735, 0.0738, 0.3977], ["Ta", 0.3855, 0.5058, 0.3871], ["O", 0.4288, 0.3628, 0.4206], ["O", 0.5896, 0.4066, 0.5068], ["O", 0.9578, 0.5664, 0.8716], ["O", 0.5035, 0.2422, 0.6847], ["O", 0.274, 0.975, 0.6978], ["O", 0.2395, 0.6657, 0.5228], ["Sc", 0.9678, 0.8365, 0.5835], ["O", 0.0506, 0.7798, 0.3658], ["O", 0.371, 0.942, 0.8847], ["O", 0.3246, 0.7866, 0.425], ["O", 0.2891, 0.0627, 0.585], ["O", 0.0659, 0.6097, 0.4414], ["Ta", 0.4906, 0.201, 0.5564], ["O", 0.1426, 0.8691, 0.8138], ["O", 0.6235, 0.7044, 0.7594], ["O", 0.3504, 0.7549, 0.6227], ["Ta", 0.3729, 0.1639, 0.4175], ["O", 0.4175, 0.3228, 0.5812], ["O", 0.2061, 0.2575, 0.521], ["O", 0.9186, 0.9539, 0.3637], ["O", 0.3894, 0.1519, 0.4915], ["Sc", 0.9346, 0.7079, 0.8262], ["O", 0.6458, 0.1984, 0.5185], ["O", 0.5678, 0.6252, 0.4982], ["O", 0.4981, 0.6963, 0.3972], ["O", 0.6875, 0.9936, 0.812], ["O", 0.8177, 0.9151, 0.6935], ["O", 0.5023, 0.0533, 0.5978], ["O", 0.5373, 0.8424, 0.5242], ["O", 0.7402, 0.9348, 0.5947], ["O", 0.1882, 0.4731, 0.6585], ["Sc", 0.9551, 0.8437, 0.4227], ["Sc", 0.1896, 0.9628, 0.3288], ["Ta", 0.8214, 0.3309, 0.5557], ["O", 0.2663, 0.2761, 0.6568], ["H", 0.3235, 0.2869, 0.1938], ["H", 0.2741, 0.0454, 0.226], ["H", 0.3039, 0.9213, 0.2373], ["H", 0.0226, 0.0507, 0.3075], ["H", 0.9575, 0.5674, 0.9091], ["H", 0.3288, 0.8846, 0.9151], ["H", 0.9637, 0.9326, 0.8742], ["H", 0.214, 0.9145, 0.8412]]}, "definitions": "The barrier for holes is the channel's valence edge less the insulator's, and that for electrons is the insulator's conduction edge less the channel's. By our own rule, the glass's valence edge passes over one filled level for every 20 anions, which in oxides usually puts it 0.2 to 0.7 eV under the highest, and with nitrogen can put it further. Its conduction edge passes over up to as many empty levels that are spread over fewer than ten atoms.", "run_times": ["r²SCAN and HSE06 on the channel in our DFT code, 2 runs (3 to 12 atoms): 8 to 30 s each on 16 vCPUs (AMD EPYC, Intel Xeon).", "melt, quench and vibrations of the glass with PET-MAD, 6 runs (102 atoms): 1,487 to 1,581 s each on 4 vCPUs (AMD EPYC).", "r²SCAN relaxation of the glass in our DFT code, 6 runs (102 atoms): 207 to 460 s each on 16 vCPUs (AMD EPYC).", "levels of the glass in our DFT code, once with HSE06 and twice with dielectric-dependent PBE0, 6 runs (102 atoms): 228 to 411 s each on 16 vCPUs (AMD EPYC).", "melt and quench of the film with PET-MAD, 16 runs (126 atoms): 1,460 to 3,200 s each on 4 vCPUs (AMD EPYC).", "relaxation of the sheet on the film with PET-MAD and D3, 16 runs (162 atoms): 313 to 910 s each on 4 vCPUs (AMD EPYC).", "r²SCAN+rVV10 relaxation of the stack in our DFT code, 15 runs (162 atoms): 59 to 222 s each on 16 vCPUs (AMD EPYC, Intel Xeon).", "r²SCAN+rVV10 relaxation of the stack in our DFT code, with no result as it stopped with an error, 2 runs: 212 to 232 s each on 16 vCPUs (Intel Xeon)."]}